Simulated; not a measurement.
{"step": "MoCp2Cl2* → MoCp2Cl* + Cl*", "covered_by": "Si*, 20 in the cell, or 11.4 a nm²", "abbreviations": {"Cp": "cyclopentadienyl, C5H5"}, "face": "Mo(110)", "about": "Part of a network of reactions for the thermal atomic layer deposition of Mo on itself. The slab was cut from the crystal at rev-vdW-DF2's lattice (a = 3.149 Å), and is 6.7 Å thick, with its lowest 50% of atoms held. In rev-vdW-DF2's tests of this slab with Cl, CO and an adatom, a finer k-mesh than the energies' moved an energy of adsorption by up to 0.03 eV (1.5%), a wider cell (where the site was the same) by 0.02 eV (0.8%), and more held layers by 0.02 eV (0.9%), where the percentages are of those energies' mean size. ", "method": "Plane-wave PAW DFT in our DFT code. rev-vdW-DF2 made the structures and vibrations, from starts that learned potentials proposed, and r²SCAN+rVV10, optB88-vdW and RPBE are single points on those structures. optB88-vdW is close kin to rev-vdW-DF2, so their agreement shows little. RPBE has no dispersion, so it binds large fragments too weakly, to the slab and to each other. A star marks what is adsorbed. Energies are electronic, with no zero-point energy unless they say so. PET-MAD ran with D3 dispersion. The slab is Mo100, with its lowest 50 atoms held, in a cell of 1.75 nm² by 30 Å, with a dipole correction. Its k-mesh is 2×2 shifted for structures and 3×3 for energies, which are extrapolated from a Gaussian smearing of 0.2 eV. Each energy had a search for lower electronic states. rev-vdW-DF2's also tested for a magnet, and the other methods have spin only where it found one. In a bond or a structure the slab's atoms are marked (s) and the layer's (l), and z is from the slab's highest atom under the layer alone. Atoms count as bonded within 1.22 times the sum of their covalent radii plus 0.1 Å, and hollows of different stacking aren't told apart. Wavenumbers are with the slab held still, so by the reduced mass the stretch of a bond to one of its atoms is too low, by up to about half where that atom is much the lighter. The layer is held still too, so the stretch of a heavy atom's bond to one of its light atoms can be several times too low. The layer serves as the surface. Its atoms stay near their places in the lowest arrangement found in which all touch the slab, and none of the slab's moves by over about 1.8 Å. Each energy is taken against that layer alone. Whatever the equation names is added to the whole layer. Whether such a layer would form, or last at a process's temperature, isn't tested here. Each reactant and product is at its lowest found, in a cell of its own with the whole layer. But MoCp2Cl2* was sought by landing the free molecule, so a lower form may lie behind a barrier. A path may pass through such a form, and the values still count from the given one.", "the_layer_alone_in_rev-vdW-DF2": {"copies_by_their_bonds": {"Si to 3 Mo": 12, "Si to 4 Mo": 8}, "contacts_of_bonding_length_between_copies": {"Si–Si": 28}}, "search": "The learned potential PET-MAD began 18 scans and 40 guesses with the bonds half made, and refined the lowest. DFT tried 4 of its lowest paths, and a lower one may exist. Moves between sites are taken to be faster than the step.", "known_errors": ["Against 15 barriers of small molecules on Ru, Rh, Ir and NiAl, derived from measurements (three are those of functionals that match molecular beams, one of them RPBE), the mean absolute error was 0.41 eV (46% of the mean size) in rev-vdW-DF2, 0.50 (55%) in r²SCAN+rVV10, 0.35 (39%) in optB88-vdW and 0.16 (18%) in RPBE. On average rev-vdW-DF2 put the 7 from the gas 0.56 eV (77%) too low, the 5 splittings on the surface 0.29 eV (31%) too low and the 3 recombinations 0.28 eV (22%) too high. In rev-vdW-DF2, 29 differences between them of over 0.2 eV (0.87 on average) were 58% off, and 86% had the right sign. So rev-vdW-DF2 missed our pass mark (0.2 eV and 25%, with differences under 50% off and 85% right in sign). RPBE met it. Trends between faces are barely tested. No measured case had a halogen, a precursor or a large ligand, or was on Mo or a silicide.", "In all 26 whole reactions that were checked against tabulated enthalpies (of metal halides, carbonyls and RuO₄), all four methods put the way from the gaseous precursor to the film too far uphill, by a mean 1.6 to 1.9 eV a molecule (47% to 57% of the mean size). Their spread doesn't show this error, and how it's shared among the steps is unknown.", "That check is of clean faces. Among spectators only two values were checked, water's binding among O on Ru and CO's barrier to burning among O on Rh (with 0.44 of a layer, against the measured 0.5), and the mean absolute error was 0.18 eV (20% of the mean size) in rev-vdW-DF2, 0.33 (37%) in r²SCAN+rVV10, 0.18 (21%) in optB88-vdW and 0.27 (30%) in RPBE. These are too few for a pass.", "A lower arrangement may exist. A fragment that is no step's reactant has seldom had such a start.", "Of 161 random states and tops on covered faces, a search twice as long from another seed found one lower by over 0.1 eV for 29 (18%), by 1.12 eV at most, and only a higher one for 25. It found one for 1 of the 2 that had none.", "In 14 random cases with no spin in the narrower cells, VASP's r²SCAN+rVV10 gave the saddles' heights over their two ends within 0.008 eV of this program's on average (1.0% of their mean size), and 0.04 eV at worst."], "outcome": "The top is a saddle that was converged on DFT's forces, with a negative curvature along its mode. DFT relaxations from its two sides gave the structures before and after it. Those could stop at 0.05 eV/Å, so either may be a shelf and no true minimum.", "top_above_the_reactants_eV": {"covered": {"rev-vdW-DF2": 0.22, "r²SCAN+rVV10": 0.3, "optB88-vdW": 0.2, "RPBE": 0.02, "range": "0.28 eV, 151% of their mean size (0.10 eV without RPBE)"}, "clean": {"rev-vdW-DF2": 0.26, "r²SCAN+rVV10": 0.28, "optB88-vdW": 0.28, "RPBE": 0.29}}, "top_above_the_free_molecule_eV": {"covered": {"rev-vdW-DF2": -0.94, "r²SCAN+rVV10": -1.18, "optB88-vdW": -1.05, "RPBE": 0.17, "range": "1.35 eV, 162% of their mean size (0.24 eV without RPBE)", "signs": "differ, but only by RPBE's"}, "clean": {"rev-vdW-DF2": -3.02, "r²SCAN+rVV10": -3.32, "optB88-vdW": -2.81, "RPBE": -0.64}}, "rise_of_the_top_from_the_clean_face_eV": {"rev-vdW-DF2": 2.07, "r²SCAN+rVV10": 2.15, "optB88-vdW": 1.76, "RPBE": 0.81, "range": "1.34 eV, 79% of their mean size (0.39 eV without RPBE)", "signs": "agree"}, "rates": {"about": "By transition-state theory, at kT/h over the highest in free energy of the top and the two sides, with no tunnelling, diffusion or count of equivalent paths. Where two fragments meet, a constant is per site, and is to be multiplied by both coverages. The adsorbate's atoms vibrate harmonically on a rigid slab, with imaginary modes and those under 50 cm⁻¹ raised to that, which understates the entropy of what is loosely bound. They leave out the layer's own vibrations and the entropy of its arrangements. The products apart have no energy here, so no rise to them is counted.", "°C": [200, 300, 400], "forward": {"rev-vdW-DF2_zero_point_change_to_the_top_eV": -0.03, "rev-vdW-DF2_prefactor_over_the_top_at_300_°C_per_s": "8.5e+12", "log10_rate_constant_per_s": {"rev-vdW-DF2": [10.8, 11.2, 11.5], "r²SCAN+rVV10": [10.0, 10.6, 10.9], "optB88-vdW": [11.1, 11.5, 11.7], "RPBE": [13.0, 13.0, 13.0], "range": [3.0, 2.4, 2.1], "range_without_RPBE": [1.1, 0.9, 0.8]}}, "from_the_gas": {"about": "Of an ideal gas that is trapped at every collision, and then either leaves or takes this step, on 15 sites a nm².", "collisions_per_site_and_s_at_10_Pa": [4700.0, 4300.0, 3900.0], "log10_chance_per_collision": {"rev-vdW-DF2": [0.0, 0.0, 0.0], "r²SCAN+rVV10": [0.0, 0.0, 0.0], "optB88-vdW": [0.0, 0.0, 0.0], "RPBE": [-7.2, -6.7, -6.3], "range": [7.2, 6.7, 6.3], "range_without_RPBE": [0.0, 0.0, 0.0]}}}, "in_rev-vdW-DF2": {"apart": {"MoCp2Cl2*": "Cl to 1 Si"}, "along_the_path": {"before": {"eV_against_the_top_on_the_structures_mesh": -0.19, "parting_Mo1–Cl23_Å": 2.55, "bonded": "Cl to 1 Si"}, "top": {"eV_against_the_top_on_the_structures_mesh": 0.0, "parting_Mo1–Cl23_Å": 3.17, "bonded": "Cl to 1 Si"}, "after": {"eV_against_the_top_on_the_structures_mesh": -0.08, "parting_Mo1–Cl23_Å": 3.89, "bonded": "Cl to 1 Si"}}, "at_the_top": {"bonds_to_the_slab_Å": {"Cl23–Si(l)": [2.15]}, "own_bonds_Å": {"Mo1–C2": 2.37, "Mo1–C4": 2.29, "C2–C4": 1.42, "Mo1–C6": 2.25, "C4–C6": 1.44, "Mo1–C8": 2.28, "C6–C8": 1.43, "Mo1–C10": 2.33, "C2–C10": 1.41, "C8–C10": 1.44, "Mo1–C12": 2.26, "Mo1–C14": 2.32, "C12–C14": 1.43, "Mo1–C16": 2.37, "C14–C16": 1.42, "Mo1–C18": 2.32, "C16–C18": 1.42, "Mo1–C20": 2.27, "C12–C20": 1.44, "C18–C20": 1.44, "Mo1–Cl22": 2.39}, "bader_charge_e": -0.29, "bader_charges_e": {"Mo1": 1.39, "C2": -0.08, "C4": -0.13, "C6": -0.14, "C8": -0.13, "C10": -0.12, "C12": -0.14, "C14": -0.12, "C16": -0.08, "C18": -0.13, "C20": -0.13, "Cl22": -0.56, "Cl23": -0.72}, "work_function_eV": {"the_layer_alone": 5.12, "with_it": 4.3}, "moment_of_the_cell_μB": 0.37, "wavenumbers_cm-1": "46i 29 41 43 54 64 75 83 96 120 139 174 185 253 291 315 324 333 337 380 412 571 576 580 586 782 796 806 811 814 819 826 827 848 855 895 907 913 927 981 982 998 1007 1033 1043 1057 1060 1106 1107 1239 1242 1332 1337 1352 1360 1400 1403 1416 1421 3115 3123 3134 3141 3146 3149 3152 3161 3165 3167", "structure_Å": "Mo1 0.00 0.00 6.09; C2 2.09 -0.45 7.11; H3 2.33 -0.02 8.07; C4 2.28 0.17 5.85; H5 2.71 1.16 5.69; C6 1.74 -0.68 4.82; H7 1.80 -0.52 3.75; C8 1.22 -1.83 5.49; H9 0.81 -2.71 4.99; C10 1.41 -1.67 6.91; H11 1.11 -2.38 7.68; C12 -1.67 -0.35 4.60; H13 -1.54 -0.30 3.52; C14 -2.11 0.72 5.45; H15 -2.25 1.75 5.14; C16 -2.26 0.22 6.77; H17 -2.51 0.82 7.65; C18 -1.89 -1.14 6.79; H19 -1.92 -1.81 7.65; C20 -1.56 -1.51 5.44; H21 -1.33 -2.51 5.09; Cl22 0.17 1.95 7.46; Cl23 0.52 2.35 4.03; Si(l) 0.73 2.12 1.91"}}, "notes": ["MoCp2Cl2* is bound differently on the clean face (Mo to 1 Mo; C to 2 Mo (×2); C to 1 Mo (×3); H to 1 Mo; Cl to 2 Mo; Cl to 1 Mo), so the two faces' values are of unlike states.", "MoCp2Cl2* is taken as it lands from the gas, with no full bond from its Mo to the slab. A form with one may be much lower, and may be the one in which it lands on another face.", "The two faces' tops are bound in unlike ways, so their difference includes a change of path.", "In RPBE the reactant lies above the free molecule at this structure, so barriers and rates from that state mean little there."], "doubts": ["Some of these results are doubtful; see the notes after them."], "notes_on_the_results": {"doubts": ["MoCp2Cl2* moves an atom of the slab or the layer by 0.86 Å, so it doesn't simply lie on the face as that was cut.", "In rev-vdW-DF2 1 of 5 starts of MoCp2Cl2* on the clean face didn't stay as they were. The lowest of those became Mo(cyclo[CCHCHCHCH])CpCl* + Cl* + H*, 3.15 eV below the given state, which may be short-lived.", "On PET-MAD 28 of 64 starts of MoCp2Cl2* on the clean face broke up, so it may split as it lands. Its state is only the lowest that stayed whole."]}, "run_times": ["a search for a fragment's layers with the learned potential PET-MAD (137 atoms): 3,176 s on 16 vCPUs (AMD EPYC).", "anneals by molecular dynamics, and relaxations with a learned potential, and not DFT (120 atoms): 84 s on one shared H100.", "relaxations with a learned potential, and not DFT (120 atoms): 1 s on one shared H100.", "rev-vdW-DF2 relaxation of a slab in our DFT code, 4 runs (120 atoms): 150 to 193 s each on 16 vCPUs (AMD EPYC, Intel Xeon).", "rev-vdW-DF2 single point on a slab in our DFT code, with a search for lower electronic states, 2 runs (120 atoms): 283 to 469 s each on 16 vCPUs (AMD EPYC, Intel Xeon).", "a search for a fragment's poses with the learned potential PET-MAD (143 atoms): 1,174 s on 16 vCPUs (AMD EPYC).", "a search for a step's saddles with the learned potential PET-MAD (143 atoms): 2,163 s on 16 vCPUs (AMD EPYC).", "rev-vdW-DF2 search for a saddle and its ends in our DFT code, with the learned potential PET-MAD choosing the steps (143 atoms): 21,924 s on 16 vCPUs (Intel Xeon).", "a run of our DFT code that needed more memory, 2 runs (120 to 143 atoms): 296 to 375 s each on 16 vCPUs (Intel Xeon).", "rev-vdW-DF2 single point on a slab in our DFT code, with a search for lower electronic states, 2 runs (120 to 143 atoms): 638 to 1,429 s each on 32 vCPUs (Intel Xeon).", "r²SCAN+rVV10 single point on a slab in our DFT code, with a search for lower electronic states (120 atoms): 301 s on 16 vCPUs (AMD EPYC).", "optB88-vdW single point on a slab in our DFT code, with a search for lower electronic states (120 atoms): 123 s on 16 vCPUs (AMD EPYC).", "RPBE single point on a slab in our DFT code, with a search for lower electronic states (120 atoms): 168 s on 16 vCPUs (AMD EPYC).", "r²SCAN+rVV10 single point on a slab in our DFT code, with a search for lower electronic states (143 atoms): 1,016 s on 32 vCPUs (Intel Xeon).", "optB88-vdW single point on a slab in our DFT code, with a search for lower electronic states (143 atoms): 472 s on 32 vCPUs (Intel Xeon).", "RPBE single point on a slab in our DFT code, with a search for lower electronic states (143 atoms): 269 s on 32 vCPUs (AMD EPYC).", "rev-vdW-DF2 force constants of an adsorbate by finite differences in our DFT code, 4 runs (143 atoms): 2,029 to 6,754 s each on 16 vCPUs (AMD EPYC, Intel Xeon)."]}